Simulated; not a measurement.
{"formula": "InGa2AlO6", "space_group": "C2/c", "property": "lattice thermal conductivity", "of": {"temperature_K": 300}, "method": {"name": "the phonons' Boltzmann equation with three-phonon, four-phonon and isotope scattering, and wave-like tunnelling between branches, on forces from r²SCAN", "program": "The DFT code, phono3py 4.13 and FourPhonon 1.3, with our own scripts for the force constants", "known_error": "In our test of r²SCAN near 300 K on 44 crystals that are bonded in three dimensions, it lay typically 13% above single crystals' measured values and 50% above polycrystals', and one in ten was off by a factor of 2."}, "notes": ["In and Al are ordered here on sites with like surroundings, over which a real sample may mix them at random. The conductivity is the ordered model's. Scattering by disorder is left out, so the disordered alloy's may be several times lower, above all where it mixes unlike masses.", "The conductivity is a mean over directions, for the perfect lattice as it is at 0 K, whether or not that survives to this temperature.", "The force constants were fitted to the forces in 70 randomly displaced supercells, with Born charges found by perturbation theory with r²SCAN.", "The strongest bonds set the cubic forces' share, which says little of a loosely held atom.", "The carriers' medians are weighted by the heat that each mode carries, and that of the free path needn't be the product of the other two. These medians follow whichever modes still carry the heat, so more scattering can raise them.", "Branches are counted from the lowest at each wavevector.", "The phonons' mesh has 350 wavevectors, and a listed mode's share of the heat is that of all its equivalent wavevectors together. The modes nearest Γ also stand for the longer waves that the mesh misses, so their shares, and those of the lowest frequencies, depend on the mesh.", "Tunnelling between branches is in the conductivity, and is left out of the shares of the heat and of the medians.", "The grains' walls are taken to scatter every phonon. The values by axis within one grain have the bulk crystal's tunnelling.", "Wavevectors q are in the reciprocal axes of the conventional cell.", "The remaining notes are on the crystal's structure and ground state.", "The gap in r²SCAN is typically 20 to 30% too narrow, by our tests."], "structure": {"cell": {"a": 9.428, "b": 8.991, "c": 5.25, "beta": 98.16}, "sites": [["In", "4e", 0, 0.0942, 0.25], ["Ga", "8f", 0.1839, 0.4078, 0.2956], ["Al", "4e", 0, 0.7224, 0.25], ["O", "8f", 0.1054, 0.2638, 0.0769], ["O", "8f", 0.1162, 0.102, 0.6391], ["O", "8f", 0.1315, 0.4135, 0.6269]], "relaxed_in": "r²SCAN", "starting_structure": "a calculated one from the Alexandria database"}, "values": {"conductivity_W_per_m_K": 13, "conductivity_by_axis_W_per_m_K": {"a": 10, "b": 12, "c": 17}, "isotopically_pure_conductivity_W_per_m_K": 13, "conductivity_in_100_nm_grains_W_per_m_K": 6.4, "conductivity_by_axis_within_one_100_nm_grain_W_per_m_K": {"a": 4.8, "b": 6.3, "c": 8.1}, "frequency_below_which_heat_is_carried_in_100_nm_grains_cm-1": {"50%": 92, "90%": 233}, "percent_of_heat_by_the_lowest_three_branches_in_100_nm_grains": 52, "lattice_thermal_diffusivity_mm2_per_s": 4.8, "isochoric_heat_capacity_MJ_per_m3_K": 2.73, "heat_carriers": {"median_free_path_nm": 120, "median_speed_km_per_s": 3.6, "median_lifetime_ps": 26, "percent_of_heat_capacity_that_carries_half_the_heat": 0.44}, "frequency_below_which_heat_is_carried_cm-1": {"50%": 69, "90%": 158}, "percent_of_heat_by_frequency_cm-1": {"0 to 50": 32, "50 to 75": 26, "75 to 100": 16, "100 to 125": 9, "125 to 150": 5, "150 to 175": 3, "175 to 200": 1, "200 to 225": 2, "225 to 250": 1, "over 250": 4}, "percent_of_heat_by_branch": {"1": 21, "2": 31, "3": 18, "4": 12, "5": 3, "6": 1, "7 to 60": 14}, "modes_that_carry_the_most_heat": [{"branch": 3, "at": "q = (0, 0, 1/7)", "equivalent_wavevectors": 2, "frequency_cm-1": 72, "speed_km_per_s": 7.6, "lifetime_ps": 46, "percent_of_heat": 4.8}, {"branch": 2, "at": "q = (0, 1/5, 0)", "equivalent_wavevectors": 2, "frequency_cm-1": 33, "speed_km_per_s": 4.4, "lifetime_ps": 150, "percent_of_heat": 4.1}, {"branch": 2, "at": "q = (1/5, 0, 0)", "equivalent_wavevectors": 2, "frequency_cm-1": 26, "speed_km_per_s": 3.6, "lifetime_ps": 210, "percent_of_heat": 3.6}, {"branch": 1, "at": "q = (0, 0, 1/7)", "equivalent_wavevectors": 2, "frequency_cm-1": 34, "speed_km_per_s": 3.7, "lifetime_ps": 130, "percent_of_heat": 3.2}, {"branch": 3, "at": "q = (1/5, 0, 0)", "equivalent_wavevectors": 2, "frequency_cm-1": 48, "speed_km_per_s": 6.5, "lifetime_ps": 50, "percent_of_heat": 2.8}, {"branch": 2, "at": "q = (1/5, 1/5, 0)", "equivalent_wavevectors": 4, "frequency_cm-1": 39, "speed_km_per_s": 3.9, "lifetime_ps": 75, "percent_of_heat": 2.8}, {"branch": 1, "at": "q = (1/5, 1/5, 0)", "equivalent_wavevectors": 4, "frequency_cm-1": 39, "speed_km_per_s": 3.9, "lifetime_ps": 69, "percent_of_heat": 2.6}, {"branch": 3, "at": "q = (0, 1/5, 0)", "equivalent_wavevectors": 2, "frequency_cm-1": 52, "speed_km_per_s": 6.9, "lifetime_ps": 39, "percent_of_heat": 2.6}], "heat_capacity_weighted_anharmonic_linewidth_percent_of_frequency": 1.2, "cubic_forces_at_classical_thermal_displacements_percent_of_harmonic": 14, "four_phonon_percent_of_heat_carrying_phonons_scattering": 4, "tunnelling_percent_of_conductivity": 3}, "ground_state": {"method": "r²SCAN", "program": "dft", "energy_above_hull_meV_per_atom": 38, "magnetic_order": "none"}, "notes_on_the_results": {"notes": ["The conductivity would be 4% higher without four-phonon scattering, and unchanged in the relaxation-time approximation.", "Our own correction for the longest sound waves, which phono3py's mesh samples poorly, gives 19% of the conductivity.", "Tunnelling isn't calculated again for the mean values without four-phonon scattering, with one isotope of each element and in grains, but is held at 0.35 W/(m K).", "By the fitted force constants, the lowest optical mode at Γ is 81 cm⁻¹, with 74% of its kinetic energy on In and 18% on Ga; and the lowest mode of the waves that double the cell, at q = (1/2, 1/2, 0), is 76 cm⁻¹, with 52% of its kinetic energy on In, 31% on Ga and 14% on O.", "A separate calculation of its harmonic spectrum, by frozen waves, found no imaginary mode at its own wavevectors."]}, "run_times": {"this_property": ["Drawing of randomly displaced supercells: 2 s on 4 vCPUs (Intel Xeon).", "r²SCAN single point, 58 runs: from 8 s (60 atoms, 4 k-points) to 2.5 min (100 atoms, 4 k-points) on 4 vCPUs, summing to 36 min.", "r²SCAN single point, 16 runs: from 6 s (60 atoms, 2×2×2 k-mesh) to 21 s (100 atoms, 6 k-points) on 16 vCPUs, summing to 3.3 min.", "r²SCAN DFPT permittivity and Born charges with their ground state (20 atoms, 64 k-points, further k-points of its own for the field's response): 20 s on 16 vCPUs (AMD EPYC).", "phono3py and FourPhonon, phonon Boltzmann transport with three-phonon scattering and randomly sampled four-phonon processes, after a fit of force constants to given forces (20 atoms, 350 three-phonon q-points): 5.5 min on 16 vCPUs (Intel Xeon).", "Together these used 4.8 vCPU-hours."]}}